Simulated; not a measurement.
{"formula": "CaMgSe2", "space_group": "R-3m", "property": "point defect", "of": {"defect": "interstitial Mg"}, "method": {"name": "HSE06 supercell at one k-point, with the atoms held where r²SCAN left them after a search in PBEsol, and corrected for its size", "program": "VASP 6.6.1, with our DFT code for the band gap and the permittivities, and pydefect 0.10.1 for the correction"}, "notes": ["Charges from +2 to 0 were calculated, in a supercell of 48 atoms whose images lie 10.7 Å apart. There, at one mean-value k-point, away from Γ, VASP relaxed seven defect structures with PBEsol, and then, with r²SCAN, the best at each charge that the defect held. A relaxation stops, often at its first step in the second functional, once it is predicted to gain under 4 meV more in the first or 8 meV in the second, and that gain is counted. One that runs out of steps may have up to 50 meV left. The size correction (after Kumagai and Oba) uses a static permittivity of 13.6 to 13.7 by axis.", "Only its likeliest places were calculated, so a lower one may have been missed. Only the nearest neighbours are listed, so longer bonds may be left out.", "The remaining notes are on the crystal's structure and ground state.", "The gap in r²SCAN is typically 20 to 30% too narrow, by our tests."], "caution": "Some of these results are doubtful; see the notes after them.", "values": {"host_band_gap_eV": 3.37, "stable_charges": [2, 1, 0], "further_charges_may_be_stable": true, "transition_levels": [{"charges": "+2/+1", "above_valence_band_eV": 2.54, "below_conduction_band_eV": 0.83}, {"charges": "+1/0", "above_valence_band_eV": 3.18, "below_conduction_band_eV": 0.19}]}, "structure": {"cell": {"a": 4.034, "c": 19.771}, "sites": [["Ca", "3a", 0, 0, 0], ["Mg", "3b", 0, 0, 0.5], ["Se", "6c", 0, 0, 0.2433]], "relaxed_in": "r²SCAN", "starting_structure": "a calculated one from the Alexandria database"}, "ground_state": {"method": "r²SCAN", "program": "our DFT code", "energy_above_hull_meV_per_atom": 27, "magnetic_order": "none"}, "notes_on_the_results": {"notes": ["VASP then ran HSE06 on three of the defect's structures and on the perfect cell, with the atoms held. Those are the states that were stable in r²SCAN or might become so, and the hybrid hasn't tested any other charge. The valence-band top is the perfect cell's highest level, moved by r²SCAN's step from its k-point to the true top, and the gap of 3.4 eV is HSE06's by our DFT code.", "As the Fermi level rises through the gap, the defect's charge goes from +2 to +1, then 0. (+2/+1) lies 2.54 eV above the valence-band top and 0.83 eV below the conduction-band bottom. (+1/0) lies 3.18 eV above the valence-band top and 0.19 eV below the conduction-band bottom. No negative state was found to be stable in the gap.", "Counting from the valence-band top, the study from r²SCAN's energies, in the same gap, has (+2/+1) at 2.53 eV; (+1/0) at 3.27 eV.", "At a charge of +2, it has 4 Se at 2.39 to 2.45 Å. At a charge of +1, with one unpaired electron and 53% of the atoms' spin on two Mg, it has 3 Se at 2.44 to 2.48 Å and 1 Mg at 2.64 Å, and one Mg atom has moved 1.3 Å away from it. At a charge of 0, it has 3 Se at 2.51 Å and 1 Mg at 2.53 Å, and one Mg atom has moved 1.3 Å away from it.", "No run was made at a negative charge, since the search stops where PBEsol shows no level of the defect's own for more electrons, so such a state isn't ruled out.", "HSE06 often makes so wide a gap too narrow, by a few tenths of an eV or, in the widest, by over 2 eV, so levels may lie further from one edge or both than is given, and one just inside the true gap may be missed."], "on_the_method": {"known_error": "This sort of defect wasn't checked systematically, but donors' levels deeper than 0.1 eV were 0.3 eV from measured ones on average, and anion vacancies' 0.5 eV."}}, "run_times": {"this_property": ["Our DFT code, r²SCAN single point (4 atoms, 108 k-points): 3 s on 4 vCPUs (Intel Xeon).", "Our DFT code, HSE06 single point (4 atoms, 108 k-points): 6 s on 16 vCPUs (Intel Xeon).", "Our DFT code, r²SCAN single point with band energies (4 atoms, 196 k-points, bands at 4 k-points): 4 s on 4 vCPUs (Intel Xeon).", "Our DFT code, r²SCAN DFPT Γ-point phonons, permittivity and Born charges with their ground state (4 atoms, 108 k-points, further k-points of its own for the field's response): 26 s on 4 vCPUs (AMD EPYC).", "pydefect, finite-size charge corrections, 9 runs: 2 to 3 s each on 4 vCPUs (AMD EPYC), summing to 23 s.", "Its runs, timed or not, include those on the perfect crystal, and the semilocal search for the defect's structures."]}}